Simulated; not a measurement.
{"formula": "Sr2ScNbO6", "space_group": "P2_1/c", "property": "band gap under pressure", "method": {"name": "r²SCAN, from cells of slightly less and more volume with the shape and atoms relaxed, at 0 K", "program": "dft", "known_error": "In our tests of r²SCAN on nine mostly stiff crystals without moments, the gap's dE/d ln V was on average 1.0 eV from the measured one and its dE/dP 7 meV per GPa, though a soft crystal's error per GPa can be many times that."}, "notes": ["The remaining notes are on the crystal's structure and ground state.", "In a wide-gap oxide of Ti, V, Nb, Ta, Mo or W, the gap in r²SCAN is typically 0 to 15% below the measured edge of absorption, by our tests."], "structure": {"cell": {"a": 5.702, "b": 5.706, "c": 9.861, "beta": 125.27}, "sites": [["Sr", "4e", 0.2541, 0.0212, 0.7499], ["Sc", "2a", 0, 0, 0], ["Nb", "2d", 0.5, 0, 0.5], ["O", "4e", 0.1962, 0.0102, 0.2567], ["O", "4e", 0.2613, 0.7166, 0.0313], ["O", "4e", 0.3163, 0.229, 0.032]], "relaxed_in": "r²SCAN", "starting_structure": "a calculated one from the Materials Project"}, "values": {"gap_slope_with_pressure_meV_per_GPa": 16.9, "gap_slope_with_log_volume_eV": -2.74, "least_direct_gap_slope_with_log_volume_eV": -2.81, "hydrostatic_bulk_modulus_GPa": 162}, "ground_state": {"method": "r²SCAN", "program": "dft", "energy_above_hull_meV_per_atom": 0, "band_gap_eV": 3.54, "magnetic_order": "none"}, "notes_on_the_results": {"notes": ["With 2% less and more volume (steps of 0.02 in ln V), and the shape and atoms relaxed, the pressure changes by +3.39 and −3.10 GPa, which is a bulk modulus of 162 GPa. Each 1% of volume changes a by 0.30%, b by 0.35% and c by 0.33%, and the angles too.", "The r²SCAN gap changes by +54 meV when squeezed and by −55 meV when stretched, so dE/d ln V is −2.74 eV and dE/dP is 16.9 meV per GPa.", "The least direct gap changes by +56 meV when squeezed and by −57 meV when stretched, so its dE/d ln V is −2.81 eV and its dE/dP is 17.3 meV per GPa."]}, "run_times": {"this_property": ["r²SCAN relaxation in a fixed cell, 7 runs (20 atoms, 150 k-points): from 10 s (1 step) to 23 s (4 steps) on 16 vCPUs (AMD EPYC), summing to 2.2 min.", "r²SCAN single point with band energies, 3 runs (20 atoms, 36 k-points, bands at 59 k-points): 7 to 10 s each on 16 vCPUs (AMD EPYC), summing to 26 s.", "Together these used 42 vCPU-minutes."]}}